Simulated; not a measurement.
{"material": "amorphous Mg₀.₆Si₀.₄O₁.₂N₀.₁₃ on 4H-SiC", "family": "amorphous insulators on GaN and silicon carbide", "design": {"channel": "4H-SiC", "host": "Mg", "guest": "Si", "share": 0.4, "nitrogen": 0.1}, "what": "one cell of amorphous Mg₀.₆Si₀.₄O₁.₂N₀.₁₃", "formula": "Mg33N8O65Si22", "method": "Quenched from the melt with the learned potential PET-MAD, which also gave the vibrations, and relaxed with its cell in r²SCAN (our DFT code). The gap with vibrations is from one snapshot, so its difference from the gap at rest is noisy. A gap is at Γ. It passes over one filled level for every 20 anions, and up to as many empty ones that are spread over fewer than ten atoms. The optical permittivity is from r²SCAN in VASP.", "check_against_measurements": {"summary": "Barriers for holes were compared with 18 photoemission values from three groups, mostly of simple oxides on GaN. A change of insulator within one group's values was 0.63 eV off, against 1.03 eV for predicting no change, but among the metal oxides alone it was hardly better than predicting no change. Barriers for electrons failed the same check (1.6 eV off, no better than no change), and oxynitrides, the interface's own dipole and the other properties are unchecked.", "properties": {"barrier for holes": {"bar": "missed, with an error in a change of 0.63 eV, where 0.5 was allowed and predicting no change gives 1.03", "least_change_taken_as_resolved": "0.65 eV"}}, "failed": {"barrier for electrons": "an error in a change of 1.63 eV, against a bar of 0.50 and 1.60 for predicting no change"}}, "known_limit": "Against 12 measured cases on GaN and SiC, ten of this method's conduction edges were within about 0.8 eV, as often high as low. MgO's was about 3 eV too low, and that of an oxide of Al and Ti 1.5 eV too high. So a change in the barrier for electrons between insulators was no better than predicting none.", "caveats": ["By our own rule, a cell is partly crystallised if its cations' strongest Bragg peak is over half a perfect crystal's. Glassy ones have 0.15 to 0.4 of it, and some lie between.", "The hybrid's gaps of these glasses can miss those of real films by about 2 eV either way. Silica's is 9.9 eV against a measured 8.9 (Afanas'ev and Stesmans, 2000), and MgO's barriers on GaN are 2.3 eV for holes and 0.1 for electrons, against a measured 1.2 and 2.8 (Supardan and colleagues, 2019)."], "quench_ps": 13.8, "partly_crystallised": false, "density_g_cm3": 2.691, "optical_permittivity_zz": 2.623, "gap_ev": {"r2scan": 3.736, "hse06": 4.682, "dielectric_dependent_pbe0": 6.599, "dielectric_dependent_pbe0_with_vibrations": 6.193}, "cations": {"Mg": {"anions_around": 4.576, "median_bond_angstrom": 2.046}, "Si": {"anions_around": 4.0, "median_bond_angstrom": 1.652}}, "largest_force_left_ev_angstrom": 0.043, "structure_from_learned_potential": {"lattice_angstrom": [[11.681, 0.0, 0.0], [0.0, 11.681, 0.0], [0.0, 0.0, 11.681]], "sites_fractional": [["Mg", 0.3577, 0.6778, 0.3275], ["Si", 0.3623, 0.4644, 0.1555], ["Si", 0.819, 0.4608, 0.6637], ["O", 0.3013, 0.0208, 0.0619], ["O", 0.4512, 0.4003, 0.071], ["O", 0.7407, 0.3773, 0.9433], ["Mg", 0.2375, 0.6788, 0.804], ["O", 0.1191, 0.4109, 0.661], ["N", 0.6428, 0.9604, 0.6661], ["O", 0.171, 0.8037, 0.119], ["Si", 0.2479, 0.8821, 0.4673], ["Si", 0.7198, 0.8444, 0.0805], ["O", 0.8621, 0.0753, 0.6512], ["N", 0.4524, 0.9956, 0.8784], ["Mg", 0.1804, 0.653, 0.5272], ["Si", 0.6753, 0.4914, 0.3237], ["Mg", 0.2458, 0.3111, 0.5964], ["O", 0.0551, 0.4036, 0.9621], ["Si", 0.4938, 0.8395, 0.4429], ["O", 0.932, 0.4766, 0.75], ["Si", 0.1895, 0.4486, 0.963], ["Mg", 0.5351, 0.6584, 0.1842], ["O", 0.312, 0.5838, 0.4544], ["Mg", 0.4138, 0.3141, 0.9263], ["O", 0.865, 0.7907, 0.7566], ["O", 0.7337, 0.59, 0.4009], ["O", 0.0232, 0.5946, 0.5622], ["O", 0.5357, 0.0039, 0.0993], ["Si", 0.374, 0.5476, 0.5799], ["O", 0.2495, 0.0166, 0.4541], ["O", 0.9036, 0.0388, 0.874], ["Mg", 0.8055, 0.9115, 0.6255], ["O", 0.0291, 0.8327, 0.2916], ["Si", 0.1588, 0.8671, 0.2396], ["O", 0.5521, 0.2565, 0.31], ["Mg", 0.8733, 0.8703, 0.9076], ["O", 0.0536, 0.6114, 0.1432], ["O", 0.2518, 0.2487, 0.4369], ["O", 0.4974, 0.2012, 0.5259], ["O", 0.5838, 0.7867, 0.5394], ["O", 0.0763, 0.6458, 0.7587], ["Mg", 0.7297, 0.3786, 0.1098], ["Si", 0.7712, 0.681, 0.7709], ["O", 0.2505, 0.347, 0.8947], ["Si", 0.5795, 0.8319, 0.6751], ["Si", 0.3708, 0.9151, 0.7905], ["Mg", 0.2186, 0.6417, 0.0961], ["Mg", 0.0054, 0.2875, 0.6244], ["N", 0.7236, 0.169, 0.8332], ["Mg", 0.8948, 0.4617, 0.9219], ["Mg", 0.1863, 0.9541, 0.9494], ["Si", 0.8559, 0.1368, 0.7794], ["O", 0.7069, 0.2199, 0.161], ["O", 0.3581, 0.3811, 0.2689], ["Si", 0.2424, 0.1129, 0.7219], ["Si", 0.2618, 0.0902, 0.1816], ["O", 0.2181, 0.5807, 0.9367], ["O", 0.1818, 0.0924, 0.8451], ["Mg", 0.4522, 0.2516, 0.1774], ["O", 0.6611, 0.5256, 0.1865], ["O", 0.3067, 0.9924, 0.6895], ["Mg", 0.7005, 0.0744, 0.0749], ["Mg", 0.4542, 0.3501, 0.419], ["O", 0.3673, 0.8246, 0.5078], ["O", 0.8728, 0.056, 0.1124], ["O", 0.5536, 0.4829, 0.3867], ["Mg", 0.6209, 0.023, 0.8264], ["Mg", 0.9997, 0.7716, 0.1188], ["O", 0.3817, 0.4064, 0.5764], ["Mg", 0.8397, 0.0156, 0.2769], ["Mg", 0.3828, 0.1178, 0.4266], ["O", 0.8451, 0.7764, 0.0626], ["O", 0.7961, 0.6135, 0.8887], ["O", 0.751, 0.3663, 0.3198], ["O", 0.5136, 0.9764, 0.4177], ["Si", 0.4367, 0.0473, 0.0105], ["O", 0.4444, 0.1843, 0.0221], ["Si", 0.9776, 0.5102, 0.1999], ["O", 0.3758, 0.1059, 0.2553], ["Mg", 0.0768, 0.2931, 0.1], ["Mg", 0.4734, 0.2858, 0.6663], ["N", 0.3693, 0.6055, 0.1735], ["Si", 0.6866, 0.23, 0.3017], ["Si", 0.6803, 0.3087, 0.8357], ["O", 0.2743, 0.6023, 0.6621], ["O", 0.9498, 0.24, 0.7768], ["Mg", 0.5482, 0.9328, 0.2493], ["O", 0.8698, 0.4092, 0.5494], ["Mg", 0.8791, 0.1252, 0.4883], ["Mg", 0.127, 0.1317, 0.4648], ["O", 0.7182, 0.9297, 0.9678], ["Mg", 0.5944, 0.6237, 0.4857], ["N", 0.5087, 0.7666, 0.322], ["Mg", 0.1005, 0.2418, 0.8657], ["O", 0.9373, 0.5415, 0.3281], ["O", 0.0223, 0.926, 0.0015], ["O", 0.7167, 0.9197, 0.1991], ["O", 0.9767, 0.0059, 0.4131], ["Mg", 0.2044, 0.3257, 0.2993], ["O", 0.6341, 0.7372, 0.0787], ["O", 0.4981, 0.5902, 0.6086], ["Mg", 0.8817, 0.6335, 0.458], ["O", 0.0351, 0.1676, 0.0055], ["O", 0.1619, 0.0042, 0.2296], ["O", 0.5423, 0.3173, 0.8191], ["O", 0.2001, 0.2122, 0.1725], ["N", 0.8911, 0.8066, 0.5065], ["Si", 0.0509, 0.5294, 0.6856], ["O", 0.6486, 0.7413, 0.7582], ["O", 0.2525, 0.8219, 0.3311], ["O", 0.7256, 0.3803, 0.7209], ["Mg", 0.6105, 0.077, 0.5191], ["O", 0.2675, 0.8405, 0.8528], ["O", 0.1418, 0.1627, 0.6344], ["Mg", 0.998, 0.7539, 0.6448], ["O", 0.45, 0.8226, 0.7239], ["Si", 0.9607, 0.054, 0.0067], ["O", 0.8724, 0.4888, 0.1034], ["N", 0.7435, 0.1256, 0.3832], ["Mg", 0.7568, 0.6186, 0.0578], ["O", 0.2267, 0.4403, 0.101], ["N", 0.1231, 0.8253, 0.5165], ["Si", 0.0002, 0.8683, 0.4382], ["Mg", 0.9205, 0.3764, 0.3911], ["O", 0.7799, 0.5969, 0.6547], ["O", 0.9946, 0.2411, 0.462], ["O", 0.0366, 0.3832, 0.2329], ["O", 0.331, 0.2192, 0.7183]]}, "structure_after_r2scan": {"lattice_angstrom": [[11.909, 0.138, -0.13], [0.138, 11.626, 0.238], [-0.13, 0.238, 11.47]], "sites_fractional": [["Mg", 0.3574, 0.6805, 0.3237], ["Si", 0.3667, 0.468, 0.1551], ["Si", 0.8209, 0.4645, 0.6621], ["O", 0.308, 0.0212, 0.0642], ["O", 0.447, 0.4029, 0.066], ["O", 0.7415, 0.3765, 0.9411], ["Mg", 0.2391, 0.6754, 0.8025], ["O", 0.1168, 0.4092, 0.6633], ["N", 0.6429, 0.9609, 0.6658], ["O", 0.1743, 0.8055, 0.1173], ["Si", 0.2463, 0.882, 0.4699], ["Si", 0.7206, 0.8444, 0.0838], ["O", 0.8595, 0.0749, 0.6516], ["N", 0.4552, 0.9937, 0.8818], ["Mg", 0.1754, 0.65, 0.5251], ["Si", 0.679, 0.4887, 0.3232], ["Mg", 0.2431, 0.313, 0.5934], ["O", 0.0546, 0.4001, 0.9711], ["Si", 0.4886, 0.8384, 0.4479], ["O", 0.9327, 0.4768, 0.7517], ["Si", 0.1865, 0.4443, 0.9724], ["Mg", 0.5347, 0.6591, 0.1831], ["O", 0.3027, 0.5836, 0.4481], ["Mg", 0.4113, 0.3188, 0.9202], ["O", 0.8637, 0.7911, 0.7539], ["O", 0.7336, 0.5896, 0.3972], ["O", 0.02, 0.596, 0.5586], ["O", 0.5404, 0.0075, 0.1051], ["Si", 0.3711, 0.5456, 0.5746], ["O", 0.2446, 0.0174, 0.4534], ["O", 0.8993, 0.0361, 0.8756], ["Mg", 0.8026, 0.9142, 0.6199], ["O", 0.0335, 0.8377, 0.2882], ["Si", 0.1597, 0.871, 0.2362], ["O", 0.5602, 0.2566, 0.3056], ["Mg", 0.8666, 0.8699, 0.9062], ["O", 0.0528, 0.6129, 0.1378], ["O", 0.2426, 0.2511, 0.4339], ["O", 0.4924, 0.199, 0.5245], ["O", 0.583, 0.7864, 0.5452], ["O", 0.0781, 0.6428, 0.7565], ["Mg", 0.7316, 0.3801, 0.1087], ["Si", 0.7748, 0.6816, 0.7698], ["O", 0.246, 0.3439, 0.9033], ["Si", 0.5811, 0.8334, 0.68], ["Si", 0.3746, 0.9122, 0.7971], ["Mg", 0.2173, 0.6409, 0.0943], ["Mg", 0.0062, 0.2863, 0.6252], ["N", 0.7226, 0.1716, 0.8288], ["Mg", 0.8949, 0.4609, 0.9248], ["Mg", 0.1901, 0.9417, 0.9608], ["Si", 0.8529, 0.1381, 0.778], ["O", 0.7156, 0.2193, 0.1603], ["O", 0.3675, 0.3794, 0.2709], ["Si", 0.2422, 0.1119, 0.7288], ["Si", 0.2627, 0.0951, 0.1775], ["O", 0.214, 0.576, 0.9373], ["O", 0.1827, 0.0877, 0.8529], ["Mg", 0.4542, 0.2514, 0.1756], ["O", 0.6628, 0.5239, 0.1823], ["O", 0.3054, 0.9921, 0.6939], ["Mg", 0.7022, 0.0777, 0.0721], ["Mg", 0.4644, 0.3486, 0.4178], ["O", 0.3664, 0.8258, 0.513], ["O", 0.8719, 0.0472, 0.1146], ["O", 0.5596, 0.4803, 0.384], ["Mg", 0.6203, 0.0252, 0.8258], ["Mg", 0.0002, 0.7752, 0.1179], ["O", 0.3798, 0.4037, 0.5741], ["Mg", 0.8385, 0.0074, 0.2822], ["Mg", 0.3732, 0.1198, 0.4297], ["O", 0.8436, 0.7749, 0.0651], ["O", 0.8024, 0.6115, 0.8907], ["O", 0.7547, 0.3624, 0.3224], ["O", 0.5092, 0.9749, 0.4168], ["Si", 0.4395, 0.0484, 0.0124], ["O", 0.4452, 0.186, 0.0189], ["Si", 0.978, 0.5127, 0.1969], ["O", 0.3721, 0.1142, 0.2566], ["Mg", 0.0562, 0.2825, 0.1082], ["Mg", 0.4686, 0.2788, 0.6674], ["N", 0.3725, 0.6093, 0.1697], ["Si", 0.6916, 0.2266, 0.3016], ["Si", 0.6798, 0.3125, 0.8324], ["O", 0.277, 0.5985, 0.6614], ["O", 0.9471, 0.2378, 0.7771], ["Mg", 0.5576, 0.9276, 0.2549], ["O", 0.8719, 0.4144, 0.5487], ["Mg", 0.8811, 0.1252, 0.4879], ["Mg", 0.1237, 0.1355, 0.4632], ["O", 0.7163, 0.9335, 0.9685], ["Mg", 0.591, 0.6279, 0.4743], ["N", 0.5086, 0.7616, 0.3295], ["Mg", 0.1006, 0.2389, 0.8717], ["O", 0.9354, 0.5475, 0.3231], ["O", 0.0209, 0.9194, 0.0041], ["O", 0.7198, 0.9131, 0.2052], ["O", 0.9839, 0.0122, 0.4101], ["Mg", 0.2114, 0.3332, 0.2862], ["O", 0.6355, 0.7399, 0.0809], ["O", 0.4932, 0.589, 0.5948], ["Mg", 0.8788, 0.6397, 0.4516], ["O", 0.0284, 0.1611, 0.008], ["O", 0.1629, 0.0084, 0.2202], ["O", 0.5432, 0.3219, 0.8163], ["O", 0.1982, 0.2173, 0.1625], ["N", 0.8927, 0.814, 0.4982], ["Si", 0.0484, 0.5278, 0.6859], ["O", 0.6516, 0.739, 0.7653], ["O", 0.2525, 0.8243, 0.3325], ["O", 0.7252, 0.3874, 0.7163], ["Mg", 0.6078, 0.0754, 0.5139], ["O", 0.2755, 0.8345, 0.8599], ["O", 0.1427, 0.1646, 0.6371], ["Mg", 0.9965, 0.7546, 0.6425], ["O", 0.4553, 0.8239, 0.7298], ["Si", 0.9581, 0.0472, 0.009], ["O", 0.8731, 0.4876, 0.1022], ["N", 0.7427, 0.116, 0.3868], ["Mg", 0.7576, 0.6203, 0.0582], ["O", 0.2285, 0.4451, 0.1128], ["N", 0.1242, 0.8248, 0.5181], ["Si", 0.0042, 0.8728, 0.4355], ["Mg", 0.9223, 0.3815, 0.3908], ["O", 0.7833, 0.603, 0.6517], ["O", 0.9898, 0.2418, 0.4635], ["O", 0.0363, 0.3844, 0.2361], ["O", 0.3292, 0.2176, 0.7244]]}, "run_times": ["r²SCAN and HSE06 on the channel's crystal in our DFT code (8 atoms): 8 s on 16 vCPUs (Intel Xeon).", "melt, quench and vibrations of the glass with PET-MAD, 6 runs (128 atoms): 2,172 to 3,231 s each on 4 vCPUs (AMD EPYC).", "r²SCAN relaxation of the glass in our DFT code, 6 runs (128 atoms): 153 to 487 s each on 16 vCPUs (AMD EPYC, Intel Xeon).", "levels of the glass in our DFT code, once with HSE06 and twice with dielectric-dependent PBE0, 6 runs (128 atoms): 272 to 556 s each on 16 vCPUs (AMD EPYC).", "melt and quench of the insulator on the channel with PET-MAD, 10 runs (296 atoms): 1,374 to 2,069 s each on 16 vCPUs (AMD EPYC).", "r²SCAN relaxation of the stack in our DFT code, 10 runs (392 atoms): 215 to 770 s each on 16 vCPUs (AMD EPYC, Intel Xeon)."]}